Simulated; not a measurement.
{"formula": "Ca2CdAs2", "space_group": "Cmc2_1", "property": "band gap under pressure", "method": {"name": "r²SCAN+rVV10, from cells of slightly less and more volume with the shape and atoms relaxed, at 0 K", "program": "dft", "known_error": "In our tests of r²SCAN on nine mostly stiff crystals without moments, the gap's dE/d ln V was on average 1.0 eV from the measured one and its dE/dP 7 meV per GPa, though a soft crystal's error per GPa can be many times that."}, "notes": ["The remaining notes are on the crystal's structure and ground state.", "The gap in r²SCAN+rVV10 is typically 20 to 30% too narrow, by our tests."], "caution": "Some of these results are doubtful; see the notes after them.", "values": {"gap_slope_with_pressure_meV_per_GPa": null, "gap_slope_with_log_volume_eV": null, "least_direct_gap_slope_with_log_volume_eV": null, "hydrostatic_bulk_modulus_GPa": 45.2}, "structure": {"cell": {"a": 4.298, "b": 16.37, "c": 7.125}, "sites": [["Ca", "4a", 0, 0.0327, 0], ["Ca", "4a", 0, 0.2001, 0.3433], ["Cd", "4a", 0, 0.4015, 0.1643], ["As", "4a", 0, 0.1807, 0.7708], ["As", "4a", 0, 0.4356, 0.7879]], "relaxed_in": "r²SCAN+rVV10", "starting_structure": "a measured one from the Crystallography Open Database"}, "ground_state": {"method": "r²SCAN+rVV10", "program": "dft", "energy_above_hull_meV_per_atom": 0, "band_gap_eV": 1.36, "magnetic_order": "none"}, "notes_on_the_results": {"notes": ["With 2% less and more volume (steps of 0.02 in ln V), and the shape and atoms relaxed, the pressure changes by +0.92 and −0.88 GPa, which is a bulk modulus of 45.2 GPa. Each 1% of volume changes a by 0.16%, b by 0.20% and c by 0.64%.", "The r²SCAN+rVV10 gap changes by +39 meV when squeezed and by −52 meV when stretched. Those make no single slope. The squeezed side alone gives a dE/d ln V of −1.94 eV and the stretched side −2.59, and neither counts as a result.", "The least direct gap changes by +39 meV when squeezed and by −52 meV when stretched. Those make no single slope. The squeezed side alone gives a dE/d ln V of −1.94 eV and the stretched side −2.59, and neither counts as a result."]}, "run_times": {"this_property": ["r²SCAN+rVV10 relaxation in a fixed cell, 8 runs (10 atoms, 162 k-points): from 16 s to 27 s (both of those: 3 steps) on 16 vCPUs (AMD EPYC), summing to 2.8 min.", "r²SCAN+rVV10 single point with band energies, 3 runs (10 atoms, 48 k-points, bands at 26 k-points): 16 to 17 s each on 4 vCPUs (AMD EPYC), summing to 50 s.", "Together these used 48 vCPU-minutes."]}}